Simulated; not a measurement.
{"series": "Loss of vinyl from MMe2(vinyl) as a radical, in the gas", "what_changes": "the central atom, M", "about": "These values are gathered from the members' own records, and the series may have further members that aren't given here. A pair of members is compared in the methods that have both. The methods disagree on it if two put it in opposite orders, each by more than any stated margin, and it's otherwise too close to tell if one is within that margin. Signs are counted likewise. A percentage is null where the mean size is within the margin. Agreement between methods doesn't show that they're right.", "quantities": [{"quantity": "the reaction's enthalpy at 298 K, in kJ/mol", "methods_and_checks": ["Single points, in Gaussian bases, on PBE0-D3(BJ) structures, with shared vibrational and spin–orbit terms. CCSD(T) is in a triple-zeta basis, with MP2's correction to quadruple zeta. A member may never have been made. The check that follows covers only the members that are marked as within it. On 36 measured main-group bond enthalpies (nearly all to H, halogens or alkyls, and none of them to Ga or In), ωB97M-V is off by a mean of 10 kJ/mol (3.1%), and passes the marks that were set beforehand."], "members": [{"member": "BMe2(vinyl)", "ωB97M-V": 481.4, "PBE0-D3(BJ)": 462.1, "r²SCAN-D4": 440.8, "ωB97M(2)": 482.7, "CCSD(T)": 474.8}, {"member": "AlMe2(vinyl)", "ωB97M-V": 392.6, "PBE0-D3(BJ)": 366.2, "r²SCAN-D4": 354.1, "ωB97M(2)": 390.1, "CCSD(T)": 383.7}, {"member": "GaMe2(vinyl)", "ωB97M-V": 353.7, "PBE0-D3(BJ)": 341.9, "r²SCAN-D4": 327.4, "ωB97M(2)": 360.3, "CCSD(T)": 358.6}, {"member": "InMe2(vinyl)", "ωB97M-V": 304.0, "PBE0-D3(BJ)": 288.8, "r²SCAN-D4": 271.2, "ωB97M(2)": 306.6, "CCSD(T)": 302.4}, {"member": "PMe2(vinyl)", "ωB97M-V": 349.4, "PBE0-D3(BJ)": 338.0, "r²SCAN-D4": 320.9, "ωB97M(2)": 353.2, "CCSD(T)": 344.0}, {"member": "AsMe2(vinyl)", "ωB97M-V": 306.1, "PBE0-D3(BJ)": 300.5, "r²SCAN-D4": 284.1, "ωB97M(2)": 316.5, "CCSD(T)": 308.7}, {"member": "SbMe2(vinyl)", "ωB97M-V": 280.9, "PBE0-D3(BJ)": 274.8, "r²SCAN-D4": 258.7, "ωB97M(2)": 289.4, "CCSD(T)": 282.8}], "agreement": {"margin": 4.0, "all methods": {"on_each_member's_sign": {"agree": 7, "disagree": 0}, "on_each_pair's_order": {"agree": 19, "disagree": 0, "too_close_to_tell": 2}}, "PBE0-D3(BJ) against ωB97M-V": {"on_each_member's_sign": {"agree": 7, "disagree": 0}, "on_each_pair's_order": {"agree": 19, "disagree": 0, "too_close_to_tell": 2}, "mean_difference": -13.7, "mean_absolute_difference_as_percent_of_the_mean_size": 3.9, "mean_absolute_difference_in_changes_between_members_as_percent_of_their_mean_size": 11.2}, "r²SCAN-D4 against ωB97M-V": {"on_each_member's_sign": {"agree": 7, "disagree": 0}, "on_each_pair's_order": {"agree": 20, "disagree": 0, "too_close_to_tell": 1}, "mean_difference": -30.1, "mean_absolute_difference_as_percent_of_the_mean_size": 8.5, "mean_absolute_difference_in_changes_between_members_as_percent_of_their_mean_size": 11.5}, "ωB97M(2) against ωB97M-V": {"on_each_member's_sign": {"agree": 7, "disagree": 0}, "on_each_pair's_order": {"agree": 20, "disagree": 0, "too_close_to_tell": 1}, "mean_difference": 4.39, "mean_absolute_difference_as_percent_of_the_mean_size": 1.4, "mean_absolute_difference_in_changes_between_members_as_percent_of_their_mean_size": 6.9}, "CCSD(T) against ωB97M-V": {"on_each_member's_sign": {"agree": 7, "disagree": 0}, "on_each_pair's_order": {"agree": 20, "disagree": 0, "too_close_to_tell": 1}, "mean_difference": -1.87, "mean_absolute_difference_as_percent_of_the_mean_size": 1.3, "mean_absolute_difference_in_changes_between_members_as_percent_of_their_mean_size": 8.1}}}, {"quantity": "the length of the bond that breaks, in Å", "methods_and_checks": ["Relaxed in PBE0-D3(BJ), in the DFT code. On 33 measured gas-phase bond lengths, PBE0-D3(BJ) is off by a mean of 0.009 Å (0.5%), and passes the marks that were set beforehand."], "members": [{"member": "BMe2(vinyl)", "PBE0-D3(BJ)": 1.558}, {"member": "AlMe2(vinyl)", "PBE0-D3(BJ)": 1.949}, {"member": "GaMe2(vinyl)", "PBE0-D3(BJ)": 1.95}, {"member": "InMe2(vinyl)", "PBE0-D3(BJ)": 2.149}, {"member": "PMe2(vinyl)", "PBE0-D3(BJ)": 1.808}, {"member": "AsMe2(vinyl)", "PBE0-D3(BJ)": 1.94}, {"member": "SbMe2(vinyl)", "PBE0-D3(BJ)": 2.135}]}]}